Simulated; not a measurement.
{"formula": "LaTa3O9", "space_group": "Pnma", "property": "point defect", "of": {"defect": "La on Ta's site", "site": ["Ta", "8d", 0.2188, 0.0022, 0.2836]}, "method": {"name": "r²SCAN supercell at one k-point, searched from several starting structures in PBEsol, corrected for its size, and set against HSE06's band edges", "program": "VASP 6.6.1, with our DFT code for the band edges and the permittivity, and pydefect 0.10.1 for the correction", "known_error": "This sort of defect wasn't checked systematically, but donors' levels deeper than 0.1 eV were 0.4 eV from measured ones on average, and anion vacancies' 0.6 eV; formation energies were 0.5 eV off for Schottky and Frenkel pairs, nearly all in halides, and a like calculation of neutral oxygen vacancies was 0.8 eV off."}, "notes": ["Charges from +2 to −2 were calculated, in a supercell of 104 atoms whose images lie 10.1 Å apart. There, at one mean-value k-point, away from Γ, VASP relaxed 19 defect structures with PBEsol, and then, with r²SCAN, the best at each charge that the defect held. A relaxation stops, often at its first step in the second functional, once it is predicted to gain under 4 meV more in the first or 8 meV in the second, and that gain is counted. One that runs out of steps may have up to 50 meV left. The size correction (after Kumagai and Oba) uses a static permittivity taken as 30 to over 200 by axis. In our DFT code's perturbation theory with r²SCAN a polar vibration is too near zero in frequency to fix the permittivity, and that vibration is taken as real and very soft. Of two sites it is on the one that is lowest at a charge of −2, by 0.73 eV in PBEsol. Its other charges were started only there, and on another site its levels may differ.", "Where La has a partly filled d or f shell, its levels are less sure, since r²SCAN misplaces such a shell.", "This La has no valence electron left to give once the defect's charge is −2, so at +2 the further holes are on the host's atoms. Only the nearest neighbours are listed, so longer bonds may be left out. In such a compound of Ta, HSE06's gap may be too wide as well as too narrow, and the levels' depths err with it. The edges' error also passes into the formation energies of charged states, and of those with a shallow or localised carrier.", "The remaining notes are on the crystal's structure and ground state.", "In a wide-gap oxide of Ti, V, Nb, Ta, Mo or W, the gap in r²SCAN is typically 0 to 15% below the measured edge of absorption, by our tests."], "caution": "Some of these results are doubtful; see the notes after them.", "values": {"host_band_gap_eV": 4.29, "stable_charges": [2, -2], "transition_levels": [{"charges": "+2/-2", "above_valence_band_eV": 1.16, "below_conduction_band_eV": 3.13}], "formation_energy_with_fermi_level_at_valence_band_top_eV": {"+2": 2.26, "+1": 3.71, "0": 5.18, "-2": 6.9}, "formation_energy_with_fermi_level_in_mid_gap_eV": 2.61, "growth_for_these_energies": {"favours_the_defect": "most", "chemical_potentials_from_elements_at_0_K_eV": {"La": -8.52, "Ta": -8.21}, "in_equilibrium_with": ["O₂ gas at 1000 K and 1 bar", "solid LaTaO₄ from the Materials Project"]}, "opposite_growth": {"chemical_potentials_from_elements_at_0_K_eV": {"La": -3.71, "Ta": 0.0}, "in_equilibrium_with": ["elemental Ta", "solid LaTa₇O₁₉ from the Materials Project"], "adds_to_formation_energy_eV": 3.4}}, "structure": {"cell": {"a": 6.589, "b": 7.685, "c": 12.528}, "sites": [["La", "4c", 0.0486, 0.25, 0.5231], ["Ta", "4a", 0, 0, 0], ["Ta", "8d", 0.2188, 0.0022, 0.2836], ["O", "4c", 0.1918, 0.25, 0.3186], ["O", "4c", 0.2938, 0.25, 0.7959], ["O", "4c", 0.4364, 0.25, 0.5204], ["O", "8d", 0.0271, 0.0327, 0.1565], ["O", "8d", 0.0899, 0.017, 0.6657], ["O", "8d", 0.2165, 0.5278, 0.4568]], "relaxed_in": "r²SCAN", "starting_structure": "a measured one from the Crystallography Open Database"}, "ground_state": {"method": "r²SCAN", "program": "our DFT code", "energy_above_hull_meV_per_atom": 0, "magnetic_order": "none"}, "notes_on_the_results": {"notes": ["Aligned by the mean electrostatic potential, HSE06's valence-band top lies 0.69 eV below r²SCAN's, and its conduction-band bottom 0.33 eV above r²SCAN's, whose gap is 3.28 eV with the supercell's settings. These values leave out spin–orbit coupling, which narrows the ground state's gap by 0.03 eV. Unless it is said below, a deep level stays put while those edges move, so its depth changes by that edge's shift.", "The level (+2/−2) takes more than one electron at once (negative U), and there the charge +1 lies 0.29 eV higher, 0 lies 0.60 eV higher and −1 lies 0.18 eV higher with its hole self-trapped (and its self-interaction taken out).", "At a charge of −2, it has 7 O at 2.27 to 2.47 Å, where Ta had 7 O at 1.95 to 2.18 Å. At a charge of +2, it has 7 O at 2.24 to 2.53 Å, where Ta had 7 O at 1.95 to 2.18 Å, and lies 0.4 Å off the site, and one O atom has moved 1.2 Å off its site, and two O have formed a bond of 1.48 Å.", "At a charge of 0 it or the atoms near it can rearrange, but the best such structure that was found misses being stable by 0.60 eV where it comes nearest: it has 7 O at 2.20 to 2.44 Å, where Ta had 7 O at 1.95 to 2.18 Å, and lies 0.4 Å off the site, and one O atom has moved 1.3 Å off its site, and two O have formed a bond of 1.45 Å.", "At a charge of +2 the defect can capture an electron from the conduction-band bottom, which frees 2.85 eV. Its luminescence isn't settled, since with the atoms held the charge of +1 didn't stay on the defect, so these numbers are only for information. The atoms then move, by 10.4 amu^½ Å in mass-weighted distance, and give 2.91 eV to phonons, which is more than that, so it gives off no light. Of that relaxation, 0.23 eV is the correction for the cell's size, mostly for the ions' polarisation beyond it. The motion and its forces are only those within the cell. By the forces that set off that motion, the phonons' mean energy is 17 meV, and so the Huang–Rhys factor is 171. The two states' parabolas cross 0.00 eV up, which is the classical barrier to capture without light. Any error in HSE06's gap passes into these energies. This capture is at the level (+2/+1), 1.45 eV above the valence-band top and 2.85 eV below the conduction-band bottom. That isn't among the levels above, since the state at a charge of +1 misses being stable by 0.29 eV where it comes nearest. In that state, with one unpaired electron and 66% of the atoms' spin on one O, it has 7 O at 2.29 to 2.58 Å, where Ta had 7 O at 1.95 to 2.18 Å, and 4 O atoms have moved 0.7 to 0.8 Å off their sites, and two O have formed a bond of 1.50 Å.", "With the Fermi level at the valence-band top, the formation energy is 5.92 eV at a charge of −1. By these runs that charge is never stable.", "O₂ is taken as no richer than at 1000 K and 1 bar, and all else is at 0 K. With the Fermi level less than 0.84 eV below the conduction-band bottom its energy is below zero, so it would form until it had pushed the Fermi level back.", "Another form of this crystal is 4 meV per atom lower, so this one may be unstable to a distortion that this supercell can't hold."]}, "run_times": {"this_property": ["Our DFT code, r²SCAN single point (52 atoms, 18 k-points): 13 s on 16 vCPUs (AMD EPYC).", "Our DFT code, HSE06 single point (52 atoms, 8 k-points): 3.9 min on 16 vCPUs (AMD EPYC).", "Our DFT code, r²SCAN single point with band energies (52 atoms, 32 k-points, bands at 4 k-points): 14 s on 16 vCPUs (AMD EPYC).", "Our DFT code, r²SCAN DFPT Γ-point phonons, permittivity and Born charges with their ground state (52 atoms, 18 k-points, further k-points of its own for the field's response): 5.3 min on 16 vCPUs (AMD EPYC).", "Our DFT code, r²SCAN DFPT Γ-point phonons with their ground state (52 atoms, 72 k-points): 11 min on 16 vCPUs (AMD EPYC).", "pydefect, finite-size charge corrections, 29 runs: 2 to 17 s each on 4 vCPUs (AMD EPYC), summing to 2.1 min.", "Its runs, timed or not, include those on the perfect crystal, and any on an element, but not those behind its hull of competing phases."]}}